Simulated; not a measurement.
{"formula": "La2IrGa2", "space_group": "C2/m", "property": "optical response and colour of a metal", "method": {"name": "r²SCAN", "program": "dft", "known_error": "In our tests on 21 metals, its reflectance near 633 nm missed the measured one by 4 percentage points in the median, but by 19 to 28 in copper, TiN and AuAl₂, and in an earlier test by 38 in VN."}, "notes": ["The spectrum is that of independent particles, without local fields or spin–orbit coupling. The free electrons' damping isn't calculated, but taken as 0.1 eV. The transitions between bands are smeared by 0.1 eV, and their lifetimes, which would smooth peaks and dips, are left out.", "A reflectance is a flat surface's at normal incidence, and the colour is that of its mirror reflection in daylight. They and ε are means over polarisations. The film is free-standing and has that mean ε, and the sunlight is AM1.5G. The sphere is far smaller than the wavelength, and a value for a range is a mean over photon energy.", "r²SCAN misplaces the f levels of La, so the transitions from or to them are unreliable.", "The lowest plasmon is taken as the first energy at which ε₁ rises through zero with an ε₂ under 2, or under 5 if that zero is sharp. The strongest peak of energy loss can lie far higher. Over 8 eV ε₁ often grazes zero, so the plasmon can be many eV wide, and another zero could have counted. Its energy hasn't been tested against measurement."], "structure": {"cell": {"a": 11.802, "b": 3.986, "c": 11.946, "beta": 117.57}, "sites": [["La", "4i", 0.093, 0, 0.3823], ["La", "4i", 0.2804, 0, 0.8591], ["Ir", "4i", 0.4304, 0, 0.1966], ["Ga", "4i", 0.0297, 0, 0.9128], ["Ga", "4i", 0.38, 0, 0.3882]], "relaxed_in": "r²SCAN", "starting_structure": "a calculated one from the Alexandria database"}, "values": {"unscreened_plasma_energy_of_free_electrons_eV": 3.0, "least_unscreened_plasma_energy_over_polarisations_eV": 2.09, "polarisation_of_plasmon_and_onset": "in the direction in which the crystal conducts best", "lowest_plasmon_eV": 12.78, "interband_onset_eV": null, "reflectance_percent": {"450 nm": 43, "550 nm": 47, "633 nm": 57, "650 nm": 58}, "permittivity_at_633_nm": {"ε1": -4.9, "ε2": 15}, "interband_ε2": {"0.5 eV": 72, "0.75 eV": 45, "1 eV": 34, "1.25 eV": 27, "1.5 eV": 23, "2 eV": 14, "3 eV": 11, "5 eV": 7.9}, "plasmonic_quality_−ε1/ε2_at_633_nm": 0.33, "colour_CIELAB": {"L*": 75, "a*": 7, "b*": 6, "C*": 9}, "sunlight_absorbed_by_an_opaque_piece_percent": 44, "daylight_through_a_10_nm_film_percent": 35, "width_of_hyperbolic_range_eV": 0.0, "absorption_of_a_small_sphere_in_water_um2_per_um3": {"400 to 700 nm": 19, "700 to 1350 nm": 5.6}, "mean_interband_ε2_from_800_to_2500_nm": 37}, "ground_state": {"method": "r²SCAN", "program": "dft", "energy_above_hull_meV_per_atom": 52, "magnetic_order": "none"}, "notes_on_the_results": {"notes": ["The free electrons' plasma energy is 3.00 eV (4.0 along b, 2.5 at 31° from a and 2.1 at 59° from c). The plasmon is given for light polarised in the direction in which the crystal conducts best. With the transitions between bands, the lowest plasmon lies at 12.78 eV, where that polarisation's ε₁ rises through zero and ε₂, with the free electrons' part, is 0.71.", "For light polarised in the direction in which the crystal conducts best, the ε₂ of the transitions between bands is already over 1 at 0.3 eV, the lowest energy that is looked at, so no onset is given. A clear window, in which it stays under 1 just above the plasmon, is looked for only where the plasmon lies under 5 eV.", "At 633 nm, by axis, ε is −9.3 + 15i along b, −4.0 + 13i nearly perpendicular to the ab plane and −1.3 + 16i at 3° from a. Depending on the polarisation, the reflectance runs from 52 to 64%, a contrast of 12 points.", "The absorption of a small sphere of it in water has no strong, clear peak between 0.5 and 5 eV, but rises to 63 μm² per μm³ by 5 eV. The sphere's plasmon needs ε₁ near −3.5 and a small ε₂.", "From 2.23 eV to 4.03 eV, ε₁ is negative for one polarisation and positive for another, and that is the widest of several such stretches. But to count as hyperbolic it has to be larger in size than ε₂ in both, and no such range is 0.05 eV wide. Within that stretch it comes nearest at 2.84 eV, where ε is −3.5 + 12i along b and 4.4 + 10i at 57° from a."]}, "run_times": {"this_property": ["r²SCAN single point with independent-particle optics (10 atoms, 288 k-points, 144-point k-mesh for the optics, 195 bands, k·p interpolation between the k-points): 36 s on 16 vCPUs (AMD EPYC)."]}}